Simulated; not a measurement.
{"material": "Ba₀.₅Pb₀.₅GeO₃/Na₀.₅Ag₀.₅TaO₃ on SrTiO₃(001)", "family": "junctions of perovskite oxides", "design": {"substrate": "SrTiO3", "face": "001", "first": "Ba0.5Pb0.5GeO3", "second": "Na0.5Ag0.5TaO3"}, "method": "PAW at 520 eV. Each layer is relaxed in r²SCAN as a strained bulk crystal. Its band edges are those of a dielectric-dependent hybrid, which is PBE0 with its share of exact exchange set once to the inverse of the layer's electronic permittivity in r²SCAN. r²SCAN adds the shifts from a finer k-mesh and from spin–orbit coupling. The potentials at the atoms of an r²SCAN superlattice line up the two layers, whose middles are held while the interfaces relax, and the barriers are the mean of its two interfaces'.", "check_against_measurements": {"summary": "The barrier for holes was compared with five measured junctions (Schafranek et al., 2011; Treske et al., 2015; Baniecki et al., 2017; Kim et al., 2019; Hoffmann et al., 2026), which are too few for a verdict. Two of the five are photoemission values that their authors think 0.3 and 0.4 eV too small, and two more junctions were left out since laboratories disagree. Its mean error was 0.58 eV in a value, more than the measured values' mean size of 0.34 eV, and 0.43 eV in a change between two junctions, which beats predicting no change (0.73 eV) only through one of the five. Two barriers calculated as 1.1 eV were measured as 0.16 and 0.30 eV, and one calculated as −0.54 eV as 0.15 eV. HSE06, which hadn't been chosen beforehand, did better on the same five, with 0.37 eV in a value and 0.16 eV in a change. The barrier for electrons did worse than predicting no change, with a mean error of 1.2 eV on six junctions, whose values were derived from valence offsets and gaps, or from tunnelling fits that their authors call underestimates (Kim et al., 2017 and 2019; Cho et al., 2021). Alloys and the gaps are unchecked.", "properties": {"barrier for holes": {"bar": "missed, with too few cases, an error in a change of 0.43 eV, against a bar of 0.35 and 0.73 for predicting no change, and an error in a value of 0.58 eV, against a bar of 0.17", "least_change_taken_as_resolved": "0.75 eV"}}, "failed": {"barrier for electrons": "an error in a change of 0.83 eV, against a bar of 0.13 and 0.27 for predicting no change"}}, "no_result": "A layer has next to no gap in r²SCAN, so it has no permittivity to set the hybrid by.", "run_times": ["r²SCAN relaxation of a strained layer in the DFT code, 4 runs (20 atoms): 26 to 40 s each on 16 vCPUs (AMD EPYC, Intel Xeon).", "r²SCAN bands and permittivity of a strained layer in the DFT code, with no result: 8 s on 16 vCPUs (AMD EPYC).", "r²SCAN bands and permittivity of a strained layer in the DFT code (20 atoms): 63 s on 16 vCPUs (AMD EPYC).", "r²SCAN relaxation of the superlattice (120 atoms): 264 s on 16 vCPUs (AMD EPYC)."]}